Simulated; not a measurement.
{"formula": "Cu10Fe2Sb4S13", "space_group": "I-42m", "property": "electric field gradients and quadrupole couplings", "method": {"name": "r²SCAN", "program": "dft", "known_error": "In our tests on 74 crystals, none a known magnet or with a U, 83 quadrupole couplings lay typically 10% from the measured ones, but small ones can be far off, and in four salts with nearly degenerate d orbitals Fe's Mössbauer splittings were mostly 1.6 to 3 times too large."}, "notes": ["The gradients are for atoms at rest. Vzz is the tensor's principal value of largest size. A coupling is the size of eQVzz/h, for the isotope's tabulated quadrupole moment Q (Stone, IAEA, INDC(NDS)-0833, 2021). A site's number counts its element's sites in the structure's order.", "Spin–orbit coupling is left out, which can move the gradients at and beside Sb. In our tests it moved some heavy elements' by next to nothing, and Bi's in Bi₂Se₃ by over half.", "The gradients are those of the magnetic state, whose order, uneven filling of the orbitals or slight distortion can give a site a gradient or an asymmetry that the structure's symmetry forbids. Where it makes a site's atoms differ, the largest is given. An NQR line leaves out the hyperfine field of that order, which would split it.", "The remaining notes are on the crystal's structure and ground state.", "r²SCAN can choose the wrong magnetic order, or give one to a crystal that really has none."], "caution": "The crystal's structure or ground state is in some doubt; see the notes after the results.", "structure": {"cell": {"a": 10.362, "c": 10.294}, "sites": [["Cu", "4d", 0, 0.5, 0.25], ["Cu", "8f", 0.2225, 0, 0], ["Cu", "8g", 0.252, 0, 0.5], ["Fe", "4e", 0, 0, 0.2263], ["Sb", "8i", 0.2277, 0.2277, 0.2326], ["S", "2a", 0, 0, 0], ["S", "8i", 0.1164, 0.1164, 0.6323], ["S", "16j", 0.1156, 0.3644, 0.8839]], "relaxed_in": "r²SCAN", "starting_structure": "a calculated one from the Materials Project"}, "values": {"sites": {"Cu1": {"Vzz_1e21_V_per_m2": 0.24, "asymmetry": 0.0, "Vzz_axis": "along c", "isotope": "63Cu", "quadrupole_coupling_size_MHz": 1.26, "highest_NQR_line_MHz": 0.631}, "Cu2": {"Vzz_1e21_V_per_m2": 7.52, "asymmetry": 0.51, "Vzz_axis": "at 87° to its shortest bond (to S)", "isotope": "63Cu", "quadrupole_coupling_size_MHz": 40.0, "highest_NQR_line_MHz": 20.9}, "Cu3": {"Vzz_1e21_V_per_m2": -1.55, "asymmetry": 0.71, "Vzz_axis": "at 41° to its shortest bond (to S)", "isotope": "63Cu", "quadrupole_coupling_size_MHz": 8.26, "highest_NQR_line_MHz": 4.47}, "Fe": {"Vzz_1e21_V_per_m2": -3.58, "asymmetry": 0.21}, "Sb": {"Vzz_1e21_V_per_m2": -23.8, "asymmetry": 0.35, "isotope": "121Sb", "quadrupole_coupling_size_MHz": 313, "highest_NQR_line_MHz": 91.8}, "S1": {"Vzz_1e21_V_per_m2": -1.29, "asymmetry": 0.0, "isotope": "33S", "quadrupole_coupling_size_MHz": 2.16, "highest_NQR_line_MHz": 1.08}, "S2": {"Vzz_1e21_V_per_m2": 8.26, "asymmetry": 0.22, "isotope": "33S", "quadrupole_coupling_size_MHz": 13.9, "highest_NQR_line_MHz": 6.98}, "S3": {"Vzz_1e21_V_per_m2": 10.3, "asymmetry": 0.17, "isotope": "33S", "quadrupole_coupling_size_MHz": 17.2, "highest_NQR_line_MHz": 8.66}}}, "ground_state": {"method": "r²SCAN", "program": "dft", "energy_above_hull_meV_per_atom": 71, "magnetic_order": "antiferromagnetic"}, "notes_on_the_results": {"notes": ["By Löwdin's projections, Cu1's d orbitals hold 9.79 electrons, and dxy + dx²−y² − (dxz + dyz)/2 − dz² is +0.01, with z along the axis of Vzz; Cu2's d orbitals hold 9.78 electrons, and dxy + dx²−y² − (dxz + dyz)/2 − dz² is −0.05, with z along the axis of Vzz; Cu3's d orbitals hold 9.77 electrons, and dxy + dx²−y² − (dxz + dyz)/2 − dz² is −0.03, with z along the axis of Vzz. These counts move charge from anions to cations, so they compare only between sites with like neighbours, and to about 0.03 electron. A positive imbalance makes Vzz more positive, but uneven p orbitals, which aren't counted, often outweigh it.", "The remaining notes are on the crystal's structure and ground state.", "Without a U, the gap in r²SCAN of a compound with moments on an open d shell can be several times too narrow."]}, "run_times": {"this_property": ["r²SCAN single point with electric field gradients (58 atoms, 36 k-points, spin-polarised): 2.5 min on 16 vCPUs (Intel Xeon).", "r²SCAN single point (58 atoms, 36 k-points, spin-polarised): 2.4 min on 16 vCPUs (AMD EPYC).", "Together these used 78 vCPU-minutes."]}}